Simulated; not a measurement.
{"formula": "C6H15N3O7", "space_group": "P2_1", "property": "band gap", "method": {"name": "HSE06, without phonons or spin–orbit coupling, but for the values that name the coupling", "program": "dft", "known_error": "In our tests on crystals of molecules or rare-gas atoms, HSE06's gap was 2 to 4.6 eV narrower than our G₀W₀'s and 3.8 narrower than one measured band gap, though 0.3 above one edge of absorption."}, "notes": ["The nitrate ion also absorbs light near 4.1 eV, by an excitation within the ion, which a band gap leaves out (in water at 303 nm: Holliman et al., 2017, Sci. Rep. 7, 11105).", "HSE06's band edges were sought on its k-mesh, at points where the ground state's bands lie at or near their edges, and where its own levels pointed to a narrower gap. So a place that symmetry doesn't fix is usually taken from those bands, and is only rough.", "Coordinates of k are in the reciprocal axes of the conventional cell."], "values": {"band_gap_eV": 5.73, "gap_type": "indirect, but nearly direct", "valence_top_at": "zone-boundary point k = (0, 0.5, 0)", "conduction_bottom_at": "zone-boundary point k = (0.5, 0, −0.5)", "least_direct_gap_eV": 5.75, "least_direct_gap_at": "near k = (0.33, 0.25, −0.17)", "band_gap_with_spin_orbit_eV": 5.73}, "structure": {"cell": {"a": 7.532, "b": 5.407, "c": 12.635, "beta": 94.31}, "sites": [["C", "2a", 0.054, 0, 0.3978], ["C", "2a", 0.2188, 0.9578, 0.8702], ["C", "2a", 0.2388, 0.2386, 0.8625], ["C", "2a", 0.2478, 0.0515, 0.4342], ["C", "2a", 0.297, 0.9163, 0.5374], ["C", "2a", 0.4347, 0.307, 0.8792], ["H", "2a", 0.0324, 0.5465, 0.5397], ["H", "2a", 0.0048, 0.3333, 0.932], ["H", "2a", 0.0126, 0.1094, 0.3276], ["H", "2a", 0.0348, 0.8046, 0.3783], ["H", "2a", 0.1623, 0.5533, 0.9463], ["H", "2a", 0.1747, 0.2914, 0.0195], ["H", "2a", 0.1831, 0.3041, 0.7855], ["H", "2a", 0.263, 0.9419, 0.6944], ["H", "2a", 0.2712, 0.2485, 0.4462], ["H", "2a", 0.3224, 0.0438, 0.2797], ["H", "2a", 0.3595, 0.7752, 0.3439], ["H", "2a", 0.4521, 0.5063, 0.8716], ["H", "2a", 0.4912, 0.2478, 0.9573], ["H", "2a", 0.4925, 0.0267, 0.3726], ["H", "2a", 0.5075, 0.2153, 0.8193], ["O", "2a", 0.1514, 0.6296, 0.1761], ["O", "2a", 0.188, 0.868, 0.9579], ["O", "2a", 0.2227, 0.24, 0.1668], ["O", "2a", 0.2454, 0.8296, 0.7888], ["O", "2a", 0.2582, 0.0431, 0.6195], ["O", "2a", 0.3359, 0.4667, 0.2963], ["O", "2a", 0.3577, 0.7054, 0.5374], ["N", "2a", 0.1391, 0.3614, 0.9447], ["N", "2a", 0.2351, 0.4478, 0.2127], ["N", "2a", 0.3646, 0.9661, 0.352]], "relaxed_in": "r²SCAN+rVV10", "starting_structure": "a measured one from the Crystallography Open Database"}, "ground_state": {"method": "r²SCAN+rVV10", "program": "dft", "energy_above_hull_meV_per_atom": 240, "band_gap_eV": 4.25, "magnetic_order": "none"}, "notes_on_the_results": {"notes": ["Spin–orbit coupling doesn't change the gap in r²SCAN on this structure, and so is taken not to change HSE06's.", "The remaining notes are on the crystal's structure and ground state.", "Its volume ends 6% smaller than in the measured structure from which it began. The calculation leaves out thermal and zero-point expansion."]}, "run_times": {"this_property": ["HSE06 single point with band energies (62 atoms, 12 k-points, bands at 6 k-points): 46 s on 16 vCPUs (Intel Xeon).", "r²SCAN single point, 2 runs (62 atoms): 6 s (18 k-points) and 19 s (80 k-points) on 16 vCPUs (AMD EPYC).", "r²SCAN single point with band energies, 2 runs (62 atoms, 18 k-points): 21 s (bands at 37 k-points) and 29 s (bands at 74 k-points) on 16 vCPUs (AMD EPYC).", "r²SCAN+SOC single point with band energies (62 atoms, 18 k-points, with a search for the band edges over many further k-points): 2.4 min on 16 vCPUs (Intel Xeon).", "Together these used 70 vCPU-minutes.", "Of these, the runs added for a study of the band edges with spin–orbit coupling (methods run: r²SCAN, r²SCAN+SOC) used 58 vCPU-minutes.", "A calculation may also rest on runs that weren't added for it."]}}